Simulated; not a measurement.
{"formula": "LiI7", "space_group": "P-1", "property": "orbital make-up of the electronic states", "method": {"name": "r²SCAN+rVV10, with Löwdin's projections of the states", "program": "our DFT code", "known_error": "In our tests on 61 crystals, our DFT code and VASP agreed within 0.05 eV on a centre and 1 point on a share nine times in ten, but another choice of orbitals often changes a share by 10 to 60% of itself, and typically moves a centre by 0.1 eV, or by 0.3 for an early metal's d and 0.7 for a metal's p."}, "notes": ["Our DFT code projects the states on free atoms' orbitals, made orthogonal by Löwdin's method, and our own script averages over energy, so counts and shares are approximate.", "A shell's centre is the mean energy of the middle 80% of its filled states, over all its element's atoms, and its marks are the means around their 10% and 90% points. Its count includes its share of the bonds, so a formally empty shell has one too.", "Energies are from the valence-band top, and states are counted down to −17 eV. A shell may have gaps between its marks, so its centre is a mean and needn't be a level. Weight in a distant band can pull a mark far out, and the centre too.", "The shares of the highest filled and the lowest empty state are means over any states that are degenerate with them. Those within 0.3 eV can differ, since a flatter band nearby can outweigh that state.", "The rest of the states lies in shells that aren't named, such as most elements' outer s, or in no orbital, as between the atoms. Most metals' empty p shells aren't projected on, so their neighbours' counts and shares take in part of that weight.", "These states are calculated without spin–orbit coupling, which would split I 5p.", "The remaining notes are on the crystal's structure and ground state.", "With spin–orbit coupling a gap in r²SCAN+rVV10 is usually too narrow, so it needn't be nearer the real one than the gap without."], "caution": "The crystal's structure or ground state is in some doubt; see the notes after the results.", "values": {"filled_shells": {"I 5p": {"electrons_per_atom": 5.1, "centre_eV": -1.88, "lower_mark_eV": -4.3, "upper_mark_eV": -0.4}}, "shares_within_0.3_eV_of_the_valence_band_top_percent": {"I 5p": 99, "the rest": 1}, "shares_within_0.3_eV_of_the_conduction_band_bottom_percent": {"I 5p": 94, "the rest": 6}, "shares_of_the_highest_filled_state_percent": {"I 5p": 99, "the rest": 1}, "shares_of_the_lowest_empty_state_percent": {"I 5p": 94, "the rest": 6}}, "structure": {"cell": {"a": 9.414, "b": 9.239, "c": 9.625, "alpha": 94.31, "beta": 80.87, "gamma": 127.01}, "sites": [["Li", "2i", 0.1782, 0.4444, 0.2956], ["I", "2i", 0.0777, 0.7515, 1.0806], ["I", "2i", 0.3027, 0.2438, 0.2788], ["I", "2i", 0.1856, 0.7594, 0.7263], ["I", "2i", 0.2591, 0.2383, 0.5765], ["I", "2i", 0.2809, 0.7658, 0.4351], ["I", "2i", 0.2223, 0.2323, 0.8982], ["I", "2i", 0.3788, 0.7328, 0.0924]], "relaxed_in": "r²SCAN+rVV10", "starting_structure": "a calculated one from the Open Quantum Materials Database"}, "ground_state": {"method": "r²SCAN+rVV10", "program": "our DFT code", "energy_above_hull_meV_per_atom": 34, "magnetic_order": "none"}, "notes_on_the_results": {"notes": ["The remaining notes are on the crystal's structure and ground state.", "The crystal's relaxation moved far from the starting structure.", "In our tests on crystals of molecules, so narrow a gap in r²SCAN+rVV10 was typically 25 to 40% narrower than HSE06's, which may itself be too narrow."]}, "run_times": {"this_property": ["Our DFT code, r²SCAN+rVV10 single point with density of states (16 atoms, 36 k-points, 336-point k-mesh for the density of states): 1.8 min on 16 vCPUs (Intel Xeon)."]}}